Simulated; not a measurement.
{"formula": "Ba2Ni7F18", "space_group": "P-1", "property": "band gap", "method": {"name": "HSE06, without phonons or spin–orbit coupling", "program": "dft", "known_error": "In our tests on 44 magnetic insulators of 3d metals, HSE06 missed the measured gap, mostly an edge of absorption, by 0.7 eV on average, and was usually too wide."}, "notes": ["The least direct gap is taken within one spin.", "HSE06's band edges were sought on its k-mesh, at points where the ground state's bands lie at or near their edges, and where its own levels pointed to a narrower gap. So a place that symmetry doesn't fix is usually taken from those bands, and is only rough.", "Excitations within a partly filled d shell can absorb light far below this gap.", "Coordinates of k are in the reciprocal axes of the conventional cell.", "The remaining notes are on the crystal's structure and ground state.", "r²SCAN+U can choose the wrong magnetic order, or give one to a crystal that really has none."], "values": {"band_gap_eV": 5.98, "gap_type": "between opposite spins", "valence_top_at": "near k = (−0.29, 0.27, 0.09)", "conduction_bottom_at": "zone-boundary point k = (0.5, −0.5, 0.5)", "least_direct_gap_eV": 6.1, "least_direct_gap_at": "near k = (−0.33, 0.33, 0.33)", "sizes_of_the_largest_moments_within_atomic_spheres_μB": {"Ni": 1.76}}, "structure": {"cell": {"a": 6.922, "b": 7.225, "c": 7.446, "alpha": 94.44, "beta": 93.24, "gamma": 115.76}, "sites": [["Ba", "2i", 0.3132, 0.6928, 0.1339], ["Ni", "1a", 0, 0, 0], ["Ni", "2i", 0.1818, 0.3848, 0.6962], ["Ni", "2i", 0.1903, 0.8769, 0.6823], ["Ni", "2i", 0.3948, 0.2786, 0.3825], ["F", "2i", 0.0807, 0.2833, 0.929], ["F", "2i", 0.0964, 0.1249, 0.2602], ["F", "2i", 0.0986, 0.6055, 0.7796], ["F", "2i", 0.1084, 0.7717, 0.4257], ["F", "2i", 0.283, 0.0077, 0.9436], ["F", "2i", 0.2953, 0.1754, 0.6212], ["F", "2i", 0.318, 0.5128, 0.4727], ["F", "2i", 0.4802, 0.5615, 0.8232], ["F", "2i", 0.4957, 0.9224, 0.6812]], "relaxed_in": "r²SCAN+U (U = 2.4 eV on Ni)", "starting_structure": "a measured one from the Crystallography Open Database"}, "ground_state": {"method": "r²SCAN+U", "program": "dft", "energy_above_hull_meV_per_atom": 0, "band_gap_eV": 4.8, "magnetic_order": "ferrimagnetic"}, "notes_on_the_results": {"notes": ["The valence top is in the majority spin, and the conduction bottom in the other."]}, "run_times": {"this_property": ["HSE06 single point with band energies (27 atoms, 3×3×3 k-mesh, bands at 5 k-points, spin-polarised): 1.9 min on 16 vCPUs (AMD EPYC)."]}}